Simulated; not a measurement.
{"formula": "Cu2Al2Se3S", "space_group": "C2", "property": "point defect", "of": {"defect": "N on Se's site", "site": ["Se", "4c", 0.2502, 0.7341, 0.7502]}, "method": {"name": "DD-RSH-CAM supercell at one k-point, with the atoms held where r²SCAN left them after a search in PBEsol, and corrected for its size", "program": "VASP 6.6.1, with our DFT code for the band gap and the permittivities, and pydefect 0.10.1 for the correction", "known_error": "Four deep acceptors' levels were 0.4 to 1.2 eV deeper than measured."}, "notes": ["Only the nearest neighbours are listed, so longer bonds may be left out.", "The remaining notes are on the crystal's structure and ground state.", "r²SCAN puts Cu's and Ag's filled d levels too high, so such a compound's gap is typically 0.6 to 1.1 eV too narrow, and can close."], "caution": "Some of these results are doubtful; see the notes after them.", "values": {"host_band_gap_eV": 3.21, "stable_charges": [0, -1], "further_charges_may_be_stable": true, "transition_levels": [{"charges": "0/-1", "above_valence_band_eV": 1.2, "below_conduction_band_eV": 2.01}]}, "structure": {"cell": {"a": 12.183, "b": 5.52, "c": 5.516, "beta": 116.53}, "sites": [["Cu", "4c", 0.1179, 0, 0.8519], ["Al", "4c", 0.1227, 0.4793, 0.3787], ["Se", "2a", 0, 0.7332, 0], ["Se", "4c", 0.2502, 0.7341, 0.7502], ["S", "2b", 0, 0.2471, 0.5]], "relaxed_in": "r²SCAN", "starting_structure": "a calculated one from the Open Quantum Materials Database"}, "ground_state": {"method": "r²SCAN", "program": "our DFT code", "energy_above_hull_meV_per_atom": 4, "magnetic_order": "none"}, "notes_on_the_results": {"notes": ["Charges from +1 to −1 were calculated, in a supercell of 48 atoms whose images lie 10.3 Å apart. There, at one mean-value k-point, away from Γ, VASP relaxed seven defect structures with PBEsol, and then, with r²SCAN, the best at each charge that the defect held. A relaxation stops, often at its first step in the second functional, once it is predicted to gain under 4 meV more in the first or 8 meV in the second, and that gain is counted. One that runs out of steps may have up to 50 meV left. The size correction (after Kumagai and Oba) uses a static permittivity of 8.5 to 8.9 by axis. Of two sites it is on the one that is lowest at a charge of −1, by 0.09 eV in PBEsol. Its other charges were started only there, and on another site its levels may differ.", "VASP then ran DD-RSH-CAM on three of the defect's structures and on the perfect cell, with the atoms held. Those are the states that were stable in r²SCAN or might become so, and the hybrid hasn't tested any other charge. The valence-band top is the perfect cell's highest level, moved by r²SCAN's step from its k-point to the true top, and the gap of 3.2 eV is DD-RSH-CAM's by our DFT code. DD-RSH-CAM's share of exact exchange falls from 100% at short range to 15% at long range, which is the inverse of the crystal's electronic permittivity, and is half way between at 0.4 Å. In our tests DD-RSH-CAM gives Cu₂O its measured gap, but makes those of CuCl, CuBr and CuI 0.5 to 0.8 eV too wide.", "As the Fermi level rises through the gap, the defect's charge goes from 0 to −1. (0/−1) lies 1.20 eV above the valence-band top and 2.01 eV below the conduction-band bottom. No positive state was found to be stable in the gap (but no starting structure put a second hole into the first one's distortion).", "Counting from the valence-band top, the study from r²SCAN's energies, in HSE06's gap of 2.5 eV, has (0/−1) at 0.50 eV. That puts (0/−1) 1.96 eV below HSE06's conduction-band bottom. That study's energy at a charge of 0 isn't plain r²SCAN's, whose self-interaction tends to spread a carrier. The trapped hole's energy is taken from its orbital, as calculated in the same structure without that carrier.", "At a charge of −1, it has 2 Al at 1.82 Å and 2 Cu at 1.99 Å, where Se had 2 Al at 2.39 Å and 2 Cu at 2.43 Å, and lies 0.3 Å off the site. At a charge of 0, with one unpaired electron and 88% of the atoms' spin on one Cu, it has 2 Al at 1.86 Å and 2 Cu at 1.98 Å, where Se had 2 Al at 2.39 Å and 2 Cu at 2.43 Å, and lies 0.3 Å off the site.", "At a charge of 0, DD-RSH-CAM leaves a force of 1.1 eV/Å, net of any in the perfect cell, on an atom, so that state might gain up to some tenths of an eV by relaxing. With self-interaction taken out, the study in r²SCAN traps a hole 0.50 eV from the valence-band top, at a charge of 0. Methods can differ by half an eV or more on such a carrier, even on one structure."]}, "run_times": {"this_property": ["Our DFT code, r²SCAN DFPT permittivity and Born charges with their ground state (8 atoms, 96 k-points, further k-points of its own for the field's response): 49 s on 16 vCPUs (AMD EPYC).", "Our DFT code, RPA@r²SCAN dielectric matrix at one q-point with its ground state (8 atoms, 4 k-points, 692 empty bands, 150 eV screening cutoff): 14 s on 16 vCPUs (AMD EPYC).", "Our DFT code, DD-RSH-CAM single point (8 atoms, 60 k-points): 55 s on 16 vCPUs (AMD EPYC).", "Our DFT code, DD-RSH-CAM's screened stand-in single point with band energies (8 atoms, 60 k-points, bands at 2 k-points): 63 s on 16 vCPUs (AMD EPYC).", "Our DFT code, r²SCAN single point (8 atoms, 60 k-points): 9 s on 4 vCPUs (Intel Xeon).", "Our DFT code, HSE06 single point with band energies (8 atoms, 60 k-points, bands at 2 k-points): 64 s on 16 vCPUs (AMD EPYC).", "Our DFT code, r²SCAN single point with band energies (8 atoms, 135 k-points, bands at 4 k-points): 18 s on 4 vCPUs (Intel Xeon 6975P-C).", "Our DFT code, r²SCAN DFPT Γ-point phonons, permittivity and Born charges with their ground state (8 atoms, 96 k-points, further k-points of its own for the field's response): 1.9 min on 4 vCPUs (AMD EPYC 9R45).", "pydefect, finite-size charge corrections, 12 runs: 2 to 3 s each on 4 vCPUs, summing to 26 s.", "Its runs, timed or not, include those on the perfect crystal, and the semilocal search for the defect's structures."]}}